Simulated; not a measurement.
{"formula": "Sr2TeF2", "space_group": "I4/mmm", "property": "point defect", "of": {"defect": "interstitial Sr"}, "method": {"name": "DD-RSH-CAM supercell at one k-point, with the atoms held where r²SCAN left them after a search in PBEsol, and corrected for its size", "program": "VASP 6.6.1, with our DFT code for the band gap and the permittivities, and pydefect 0.10.1 for the correction"}, "notes": ["Charges from +2 to 0 were calculated, in a supercell of 60 atoms whose images lie 11.8 Å apart. There, at one mean-value k-point, away from Γ, VASP relaxed nine defect structures with PBEsol, and then, with r²SCAN, the best at each charge that the defect held. A relaxation stops, often at its first step in the second functional, once it is predicted to gain under 4 meV more in the first or 8 meV in the second, and that gain is counted. One that runs out of steps may have up to 50 meV left. The size correction (after Kumagai and Oba) uses a static permittivity of 10.7 to 11.8 by axis.", "Each charge's spin was chosen at a k-point that splits degenerate levels, and in PBEsol unless another came close there, so a higher one may be the true one. Only its likeliest places were calculated, so a lower one may have been missed. Only the nearest neighbours are listed, so longer bonds may be left out.", "In our tests on seven alkali halides, DD-RSH-CAM's gap was within 0.45 eV of the measured one in five, and 0.8 and 1.3 eV too wide in the two fluorides. So this gap may be too wide, and levels may lie nearer one edge or both than is given.", "The remaining notes are on the crystal's structure and ground state.", "The gap in r²SCAN is typically 20 to 30% too narrow, by our tests."], "caution": "Some of these results are doubtful; see the notes after them.", "values": {"host_band_gap_eV": 3.89, "stable_charges": [2, 1, 0], "further_charges_may_be_stable": true, "transition_levels": [{"charges": "+2/+1", "above_valence_band_eV": 2.31, "below_conduction_band_eV": 1.58}, {"charges": "+1/0", "above_valence_band_eV": 3.69, "below_conduction_band_eV": 0.2}]}, "structure": {"cell": {"a": 4.161, "c": 13.18}, "sites": [["Sr", "4e", 0, 0, 0.3534], ["Te", "2a", 0, 0, 0], ["F", "4d", 0, 0.5, 0.25]], "relaxed_in": "r²SCAN", "starting_structure": "a calculated one, made by putting other elements into a structure from the Materials Project or the Crystallography Open Database and relaxing it with the learned potential PET-OMat"}, "ground_state": {"method": "r²SCAN", "program": "our DFT code", "energy_above_hull_meV_per_atom": 16, "magnetic_order": "none"}, "notes_on_the_results": {"notes": ["VASP then ran DD-RSH-CAM on three of the defect's structures and on the perfect cell, with the atoms held. Those are the states that were stable in r²SCAN or might become so, and the hybrid hasn't tested any other charge. The valence-band top is the perfect cell's highest level, moved by r²SCAN's step from its k-point to the true top, and the gap of 3.9 eV is DD-RSH-CAM's by our DFT code. These values leave out spin–orbit coupling, which narrows the ground state's gap by 0.04 eV. DD-RSH-CAM's share of exact exchange falls from 100% at short range to 24% at long range, which is the inverse of the crystal's electronic permittivity, and is half way between at 0.4 Å.", "As the Fermi level rises through the gap, the defect's charge goes from +2 to +1, then 0. (+2/+1) lies 2.31 eV above the valence-band top and 1.58 eV below the conduction-band bottom. (+1/0) lies 3.69 eV above the valence-band top and 0.20 eV below the conduction-band bottom. No negative state was found to be stable in the gap.", "Counting from the valence-band top, the study from r²SCAN's energies, in HSE06's gap of 3.1 eV, has (+2/+1) at 2.00 eV; (+1/0) at 2.90 eV. That puts (+2/+1) 1.13 eV and (+1/0) 0.22 eV below HSE06's conduction-band bottom.", "At a charge of +2, it has 4 F at 2.32 Å and 1 Te at 2.90 Å, and one Te atom has moved 0.7 Å away from it. At a charge of +1, with one unpaired electron and 74% of the atoms' spin on two Sr, it has 4 F at 2.32 Å and 1 Te at 3.18 Å, and one Sr atom has moved 1.5 Å away from it. At a charge of 0, with two unpaired electrons and 46% of the atoms' spin on one Sr, it has 4 F at 2.62 Å and 1 Te at 2.80 Å, and one Te atom has moved 1.2 Å away from it.", "No run was made at a negative charge, since the search stops where PBEsol shows no level of the defect's own for more electrons, so such a state isn't ruled out."], "on_the_method": {"known_error": "This sort of defect wasn't checked systematically, but donors' levels deeper than 0.1 eV were 0.4 eV from measured ones on average, and anion vacancies' 0.2 eV."}}, "run_times": {"this_property": ["Our DFT code, r²SCAN DFPT permittivity and Born charges with their ground state (5 atoms, 72 k-points, further k-points of its own for the field's response): 44 s on 4 vCPUs (Intel Xeon Platinum 8375C).", "Our DFT code, RPA@r²SCAN dielectric matrix at one q-point with its ground state (5 atoms, 9 k-points, 1,024 empty bands, 150 eV screening cutoff): 10 s on 16 vCPUs (Intel Xeon).", "Our DFT code, DD-RSH-CAM single point (5 atoms, 72 k-points): 16 s on 16 vCPUs (Intel Xeon).", "Our DFT code, r²SCAN single point (5 atoms, 72 k-points): 5 s on 4 vCPUs (Intel Xeon).", "Our DFT code, HSE06 single point (5 atoms, 72 k-points): 7 s on 16 vCPUs (AMD EPYC).", "Our DFT code, r²SCAN single point with band energies (5 atoms, 147 k-points, bands at 4 k-points): 6 s on 4 vCPUs (Intel Xeon).", "Our DFT code, r²SCAN DFPT Γ-point phonons, permittivity and Born charges with their ground state (5 atoms, 72 k-points, 243-point k-mesh for the density and further k-points of its own for the field's response): 68 s on 4 vCPUs (Intel Xeon).", "pydefect, finite-size charge corrections, 9 runs: 2 to 3 s each on 4 vCPUs (AMD EPYC), summing to 21 s.", "Its runs, timed or not, include those on the perfect crystal, and the semilocal search for the defect's structures."]}}